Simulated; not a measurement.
{"series": "Ge–O pairs in conductors", "what_changes": "the host", "about": "These values are gathered from the members' own records, and the series may have further members that aren't given here. A pair of members is compared in the methods that have both. The methods disagree on it if two put it in opposite orders, each by more than any stated margin, and it's otherwise too close to tell if one is within that margin. Signs are counted likewise. A percentage is null where the mean size is within the margin. Agreement between methods doesn't show that they're right.", "quantities": [{"quantity": "the greatest binding energy among the forms calculated, positive where the two attract, in eV", "methods_and_checks": ["Plane-wave PAW DFT in VASP 6.6.1, at 0 K and with no zero-point energy, in one periodic supercell of the ideal crystal. The learned potential PET-MAD proposed starts, and r²SCAN relaxed them. PBEsol and RPBE are single points on those structures, scaled to each one's own volume, and might themselves prefer others. All three share r²SCAN's corrections for a denser k-mesh and for elastic images. Against five measured pairs of substitutional metals in Cu and Ag, r²SCAN's mean error is 0.03 eV (29%), and it missed our mark on their differences, so close members may be out of order. It binds six measured pairs with interstitial guests in Nb and Ta 8 to 80% too weakly, which met our mark for two interstitials, and missed it for an interstitial with a substitutional guest. Compounds haven't been checked. In three tests in Al and Cu, a larger cell moved r²SCAN's values by 0.001 to 0.08 eV (2 to 60%)."], "members": [{"member": "Cu, with Ge (in place of Cu) and O (between the sites)", "note": "r²SCAN's are 4.02 Å apart. Its own record lists doubts.", "r²SCAN": -0.002, "PBEsol": -0.002, "RPBE": 0.017}, {"member": "NiSi, with Ge (in place of Si) and O (off-centre in a vacancy of Ni)", "note": "r²SCAN's are 2.95 Å apart. Its own record lists doubts.", "r²SCAN": 0.277, "PBEsol": 0.27, "RPBE": 0.278}], "agreement": {"margin": 0.02, "all methods": {"on_each_member's_sign": {"agree": 1, "disagree": 0, "too_close_to_tell": 1}, "on_each_pair's_order": {"agree": 1, "disagree": 0}}, "PBEsol against r²SCAN": {"on_each_member's_sign": {"agree": 1, "disagree": 0, "too_close_to_tell": 1}, "on_each_pair's_order": {"agree": 1, "disagree": 0}, "mean_difference": -0.0035, "mean_absolute_difference_as_percent_of_the_mean_size": 2.5, "mean_absolute_difference_in_changes_between_members_as_percent_of_their_mean_size": 2.5}, "RPBE against r²SCAN": {"on_each_member's_sign": {"agree": 1, "disagree": 0, "too_close_to_tell": 1}, "on_each_pair's_order": {"agree": 1, "disagree": 0}, "mean_difference": 0.01, "mean_absolute_difference_as_percent_of_the_mean_size": 7.2, "mean_absolute_difference_in_changes_between_members_as_percent_of_their_mean_size": 6.5}}}, {"quantity": "the binding energy of the closest form calculated (r²SCAN's lowest of any within 0.15 Å of the least distance), positive where the two attract, in eV", "methods_and_checks": ["Plane-wave PAW DFT in VASP 6.6.1, at 0 K and with no zero-point energy, in one periodic supercell of the ideal crystal. The learned potential PET-MAD proposed starts, and r²SCAN relaxed them. PBEsol and RPBE are single points on those structures, scaled to each one's own volume, and might themselves prefer others. All three share r²SCAN's corrections for a denser k-mesh and for elastic images. Against five measured pairs of substitutional metals in Cu and Ag, r²SCAN's mean error is 0.03 eV (29%), and it missed our mark on their differences, so close members may be out of order. It binds six measured pairs with interstitial guests in Nb and Ta 8 to 80% too weakly, which met our mark for two interstitials, and missed it for an interstitial with a substitutional guest. Compounds haven't been checked. In three tests in Al and Cu, a larger cell moved r²SCAN's values by 0.001 to 0.08 eV (2 to 60%)."], "members": [{"member": "Cu, with Ge (in place of Cu) and O (between the sites)", "note": "r²SCAN's are 1.87 Å apart. Its own record lists doubts.", "r²SCAN": -0.115, "PBEsol": -0.063, "RPBE": 0.014}, {"member": "NiSi, with Ge (in place of Si) and O (off-centre in a vacancy of Ni)", "note": "r²SCAN's are 2.95 Å apart. Its own record lists doubts.", "r²SCAN": 0.277, "PBEsol": 0.27, "RPBE": 0.278}], "agreement": {"margin": 0.02, "all methods": {"on_each_member's_sign": {"agree": 1, "disagree": 0, "too_close_to_tell": 1}, "on_each_pair's_order": {"agree": 1, "disagree": 0}}, "PBEsol against r²SCAN": {"on_each_member's_sign": {"agree": 2, "disagree": 0}, "on_each_pair's_order": {"agree": 1, "disagree": 0}, "mean_difference": 0.0225, "mean_absolute_difference_as_percent_of_the_mean_size": 15.1, "mean_absolute_difference_in_changes_between_members_as_percent_of_their_mean_size": 15.1}, "RPBE against r²SCAN": {"on_each_member's_sign": {"agree": 1, "disagree": 0, "too_close_to_tell": 1}, "on_each_pair's_order": {"agree": 1, "disagree": 0}, "mean_difference": 0.065, "mean_absolute_difference_as_percent_of_the_mean_size": 33.2, "mean_absolute_difference_in_changes_between_members_as_percent_of_their_mean_size": 32.7}}}]}